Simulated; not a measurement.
{"formula": "RuSe2", "space_group": "Pnnm", "property": "Mössbauer parameters", "of": {"nucleus": "99Ru"}, "method": {"name": "r²SCAN", "program": "dft", "known_error": "In our tests its isomer shifts missed 11 measured ones by 0.06 mm/s on average, of a range of 1.9."}, "notes": ["The parameters are for atoms at rest. Velocities are for the γ ray of 89.4 keV. The coupling is eQVzz, for the excited level's tabulated quadrupole moment Q of +231 mb (Stone, IAEA, INDC(NDS)-0833, 2021).", "The isomer shift is against Ru metal, from the density at the nucleus by a straight line that is fitted to the measured shifts of 11 sites. Four of those are complex ions, which we calculated in salts of our own choice. We haven't compared this nucleus's calculated couplings with measured ones.", "Where the asymmetry is near 1, the signs and Vzz's axis say little."], "caution": "The crystal's structure or ground state is in some doubt; see the notes after the results.", "structure": {"cell": {"a": 4.901, "b": 5.984, "c": 3.762}, "sites": [["Ru", "2a", 0, 0, 0], ["Se", "4g", 0.2091, 0.374, 0]], "relaxed_in": "r²SCAN", "starting_structure": "a calculated one from the Alexandria database"}, "values": {"sites": {"Ru": {"isomer_shift_mm_per_s": -0.52, "quadrupole_coupling_mm_per_s": 0.36, "Vzz_1e21_V_per_m2": 4.62, "asymmetry": 0.97}}}, "ground_state": {"method": "r²SCAN", "program": "dft", "energy_above_hull_meV_per_atom": 13, "magnetic_order": "none"}, "notes_on_the_results": {"notes": ["At Ru the asymmetry is so near 1 that the quadrupole coupling and Vzz have no sign.", "By Löwdin's projections, Ru's d orbitals hold 7.38 electrons, and dxy + dx²−y² − (dxz + dyz)/2 − dz² is +0.08, with z along the axis of Vzz. These counts move charge from anions to cations, so they compare only between sites with like neighbours, and to about 0.03 electron. A positive imbalance makes Vzz more positive, but uneven p orbitals, which aren't counted, often outweigh it.", "The remaining notes are on the crystal's structure and ground state.", "The crystal lies 13 meV per atom above another structure of this formula, a measured one (COD 9014395) in space group Pa-3.", "At its size, the gap in r²SCAN is typically 20 to 40% too narrow, by our tests, and can be under half the real one."]}, "run_times": {"this_property": ["r²SCAN single point with electric field gradients (6 atoms, 320 k-points): 7 s on 4 vCPUs (AMD EPYC).", "r²SCAN single point (6 atoms, 320 k-points): 13 s on 4 vCPUs (AMD EPYC).", "Together these used 80 vCPU-seconds."]}}